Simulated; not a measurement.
{"formula": "C5H6N2O2S", "space_group": "P-1", "property": "spin–orbit splittings at the band edges", "method": {"name": "r²SCAN with spin–orbit coupling", "program": "dft", "known_error": "In our tests on 11 semiconductors with no atom heavier than tellurium, r²SCAN's split-off energies were typically 5% under the measured ones (in Carrier and Wei, arXiv:cond-mat/0403409), while its gaps are usually too narrow, and its spin splittings have had only one test against measurement (Sakano et al., arXiv:1205.3005)."}, "notes": ["The bands, and so the gap, were made self-consistent with spin–orbit coupling, with no atom moved.", "The crystal has an inversion, which with time reversal keeps every level twofold, so no band's spins are split.", "Coordinates of k are in the reciprocal axes of the conventional cell.", "The remaining notes are on the crystal's structure and ground state.", "In a crystal of molecules, the gap in r²SCAN+rVV10 was typically 35 to 45% narrower than by G₀W₀ in our tests."], "structure": {"cell": {"a": 4.956, "b": 6.881, "c": 9.616, "alpha": 108.04, "beta": 94.7, "gamma": 95.42}, "sites": [["C", "2i", 0.0578, 0.2966, 0.2546], ["C", "2i", 0.0885, 0.3018, 0.4008], ["C", "2i", 0.1465, 0.8407, 0.8445], ["C", "2i", 0.2755, 0.9486, 0.6436], ["C", "2i", 0.3152, 0.9677, 0.7921], ["H", "2i", 0.0591, 0.3443, 0.8484], ["H", "2i", 0.0805, 0.743, 0.3337], ["H", "2i", 0.1701, 0.8464, 0.9588], ["H", "2i", 0.2509, 0.404, 0.4791], ["H", "2i", 0.4043, 0.0473, 0.6005], ["H", "2i", 0.4737, 0.0819, 0.8638], ["O", "2i", 0.2703, 0.3855, 0.0423], ["O", "2i", 0.485, 0.465, 0.7035], ["N", "2i", 0.0785, 0.8168, 0.5482], ["N", "2i", 0.1121, 0.68, 0.2245], ["S", "2i", 0.2644, 0.4759, 0.1984]], "relaxed_in": "r²SCAN+rVV10", "starting_structure": "a measured one from the Crystallography Open Database"}, "values": {"r²SCAN_gap_without_the_coupling_eV": 4.04, "r²SCAN_gap_with_the_coupling_eV": 4.04, "valence_top_at": "near k = (0.48, 0.4, −0.42)", "conduction_bottom_at": "near k = (−0.46, 0.33, 0.21)", "valence_spin_splitting_meV": 0, "valence_spin_splitting_coefficient_α_eV_Å": 0, "conduction_spin_splitting_meV": 0, "conduction_spin_splitting_coefficient_α_eV_Å": 0}, "ground_state": {"method": "r²SCAN+rVV10", "program": "dft", "energy_above_hull_meV_per_atom": 255, "magnetic_order": "none"}, "notes_on_the_results": {"notes": ["Without the coupling, neither edge is a threefold level that lies clear of the other bands, so no split-off energy is given."]}, "run_times": {"this_property": ["r²SCAN single point, 2 runs (32 atoms): 5 s (36 k-points) and 13 s (140 k-points) on 16 vCPUs (AMD EPYC).", "r²SCAN single point with band energies, 3 runs (32 atoms, 36 k-points): from 9 s (bands at 146 k-points) to 11 s (bands at 90 k-points) on 16 vCPUs (AMD EPYC), summing to 30 s.", "r²SCAN+SOC single point with band energies (32 atoms, 36 k-points, with a search for the band edges over many further k-points): 18 s on 16 vCPUs (AMD EPYC).", "Together these used 18 vCPU-minutes."]}}